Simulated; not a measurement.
{"formula": "SbNH3F6", "space_group": "C2/c", "property": "spin–orbit splittings at the band edges", "method": {"name": "r²SCAN with spin–orbit coupling", "program": "dft", "known_error": "In our tests on 11 semiconductors with no atom heavier than tellurium, r²SCAN's split-off energies were typically 5% under the measured ones (in Carrier and Wei, arXiv:cond-mat/0403409), while its gaps are usually too narrow, and its spin splittings have had only one test against measurement (Sakano et al., arXiv:1205.3005)."}, "notes": ["The bands, and so the gap, were made self-consistent with spin–orbit coupling, with no atom moved.", "The crystal has an inversion, which with time reversal keeps every level twofold, so no band's spins are split.", "Coordinates of k are in the reciprocal axes of the conventional cell.", "The remaining notes are on the crystal's structure and ground state.", "In a crystal of molecules, the gap in r²SCAN+rVV10 was typically 35 to 45% narrower than by G₀W₀ in our tests."], "values": {"r²SCAN_gap_without_the_coupling_eV": 5.99, "r²SCAN_gap_with_the_coupling_eV": 6.0, "valence_top_at": "near k = (0.11, 1, 0.11)", "conduction_bottom_at": "Γ", "valence_spin_splitting_meV": 0, "valence_spin_splitting_coefficient_α_eV_Å": 0, "conduction_spin_splitting_meV": 0, "conduction_spin_splitting_coefficient_α_eV_Å": 0}, "structure": {"cell": {"a": 7.235, "b": 12.284, "c": 10.318, "beta": 91.67}, "sites": [["Sb", "4a", 0, 0, 0], ["Sb", "4e", 0, 0.345, 0.25], ["N", "8f", 0.0162, 0.337, 0.681], ["H", "8f", 0.0125, 0.2575, 0.6472], ["H", "8f", 0.0864, 0.3818, 0.8666], ["H", "8f", 0.1445, 0.3704, 0.6644], ["F", "8f", 0.0205, 0.116, 0.6212], ["F", "8f", 0.0845, 0.3393, 0.4258], ["F", "8f", 0.1051, 0.0941, 0.3781], ["F", "8f", 0.1658, 0.4588, 0.2131], ["F", "8f", 0.1848, 0.2438, 0.2056], ["F", "8f", 0.2394, 0.0517, 0.0497]], "relaxed_in": "r²SCAN+rVV10", "starting_structure": "a calculated one from the Materials Project"}, "ground_state": {"method": "r²SCAN+rVV10", "program": "dft", "energy_above_hull_meV_per_atom": 39, "magnetic_order": "none"}, "notes_on_the_results": {"notes": ["Without the coupling, neither edge is a threefold level that lies clear of the other bands, so no split-off energy is given."]}, "run_times": {"this_property": ["r²SCAN single point (44 atoms, 24 k-points): 35 s on 4 vCPUs (Intel Xeon).", "r²SCAN single point (44 atoms, 81 k-points): 11 s on 16 vCPUs (AMD EPYC).", "r²SCAN single point with band energies, 2 runs (44 atoms, 24 k-points): 7 s (bands at 10 k-points) and 16 s (bands at 54 k-points) on 16 vCPUs (AMD EPYC).", "r²SCAN+SOC single point with band energies (44 atoms, 24 k-points, with a search for the band edges over many further k-points): 35 s on 16 vCPUs (AMD EPYC).", "Together these used 21 vCPU-minutes."]}}